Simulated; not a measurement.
{"formula": "Cr2Se3S", "space_group": "P3m1", "property": "effective masses", "method": {"name": "r²SCAN+rVV10 without spin–orbit coupling or phonons, as the bare bands' conductivity masses, averaged over each edge's carriers at 300 K", "program": "The DFT code and BoltzTraP2 26.3.1", "known_error": "We have no test on magnets, whose masses depend strongly on the functional."}, "notes": ["A carrier's mass is the harmonic mean over directions.", "The distance to the next band is the least at one k-point, among the states within 0.1 eV of the edge.", "The masses are averaged over magnetic domains.", "The moments are held in their order, which a real crystal may have lost at 300 K. Another order, even of nearly the same energy, can halve or double a heavy mass.", "The magnetic cell is 4 times as large as the crystal's primitive cell. That folds the bands, so the next band can be the same one, brought from another wavevector.", "The remaining notes are on the crystal's structure and ground state.", "r²SCAN+rVV10 can choose the wrong magnetic order, or give one to a crystal that really has none."], "caution": "Some of these results are doubtful; see the notes after them.", "structure": {"cell": {"a": 3.259, "c": 12.705}, "sites": [["Cr", "1a", 0, 0, 0], ["Cr", "1a", 0, 0, 0.4841], ["Se", "1b", "1/3", "2/3", 0.1244], ["Se", "1b", "1/3", "2/3", 0.8756], ["Se", "1c", "2/3", "1/3", 0.6109], ["S", "1c", "2/3", "1/3", 0.3748]], "relaxed_in": "r²SCAN+rVV10", "starting_structure": "a calculated one from the Open Quantum Materials Database"}, "values": {"electron_mass_mₑ": 2.1, "electron_masses_by_direction_mₑ": {"in the ab plane": 1.4, "along c": 35}, "electron_density_of_states_mass_mₑ": 5.8, "effective_density_of_conduction_states_at_300_K_per_cm3": 3.5e+20, "distance_to_the_next_conduction_band_of_its_spin_eV": 0.0, "hole_mass_mₑ": 2.7, "hole_masses_by_direction_mₑ": {"in the ab plane": 2.0, "along c": 8.8}, "hole_density_of_states_mass_mₑ": 7.3, "effective_density_of_valence_states_at_300_K_per_cm3": 4.9e+20, "distance_to_the_next_valence_band_of_its_spin_eV": 0.0}, "ground_state": {"method": "r²SCAN+rVV10", "program": "dft", "energy_above_hull_meV_per_atom": 182, "magnetic_order": "antiferromagnetic"}, "notes_on_the_results": {"notes": ["The real crystal may be a metal, without these band edges.", "The remaining notes are on the crystal's structure and ground state.", "A non-collinear magnetic order, of which none was calculated, is likely to be lower.", "In its magnetic order, a distortion strains the crystal by up to 0.8% and shifts atoms by up to 0.02 Å, which is averaged out in the structure that is given.", "Calculated moments can open a gap as narrow as this crystal's in one that is really a metal, as r²SCAN's do in TaSe₂, though a real gap may also be wider."]}, "run_times": {"this_property": ["r²SCAN+rVV10 single point with band energies, 7 runs (24 atoms, 256 k-points, spin-polarised): from 80 s (bands at 2 k-points) to 6.2 min (bands at 320 k-points) on 16 vCPUs, summing to 32 min.", "BoltzTraP2, band interpolation and Boltzmann transport (24 atoms, 20 bands, 795 irreducible k-points): 21 s on 4 vCPUs (Intel Xeon).", "Together these used 8.7 vCPU-hours."]}}